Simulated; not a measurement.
{"formula": "Yb6Fe23", "space_group": "Fm-3m", "property": "orbital make-up of the electronic states", "method": {"name": "r²SCAN, with Löwdin's projections of the states", "program": "our DFT code", "known_error": "In our tests on 61 crystals, our DFT code and VASP agreed within 0.05 eV on a centre and 1 point on a share nine times in ten, but another choice of orbitals often changes a share by 10 to 60% of itself, and typically moves a centre by 0.1 eV, or by 0.3 for an early metal's d and 0.7 for a metal's p."}, "notes": ["Our DFT code projects the states on free atoms' orbitals, made orthogonal by Löwdin's method, and our own script averages over energy, so counts and shares are approximate.", "A shell's centre is the mean energy of the middle 80% of its filled states, over all its element's atoms, and its marks are the means around their 10% and 90% points. Its count includes its share of the bonds, so a formally empty shell has one too.", "Energies are from the Fermi level, and states are counted down to −12 eV, or −17 for Yb 5d. A shell may have gaps between its marks, so its centre is a mean and needn't be a level. Weight in a distant band can pull a mark far out, and the centre too.", "Densities of states are of both spins, and are converged to about 5%, except beside narrow peaks and in dips. Those at the Fermi level are averaged over about 0.1 eV, so beside a steep edge they take in its tail.", "The rest of the states lies in shells that aren't named, such as most elements' outer s, or in no orbital, as between the atoms. Most metals' empty p shells aren't projected on, so their neighbours' counts and shares take in part of that weight.", "The d shell of Yb is wide enough to take in part of the neighbours' states, so its weight in the filled states and at the Fermi level can be too high.", "These states are calculated without spin–orbit coupling, which would split Yb 4f.", "The remaining notes are on the crystal's structure and ground state.", "r²SCAN binds trivalent Yb too weakly, by about 0.6 eV for each Yb atom beyond its usual error, and divalent YbCl₂ by 0.4, in our tests against measurement. It also puts Yb's filled 4f levels too high, which narrows the gap of a compound of divalent Yb or closes it. r²SCAN puts the magnetic metals Cr, Fe and Co too low in energy beside many of their compounds, so one that has been made can seem unstable, most of all where that element is among its competing phases.", "r²SCAN can give a metal moments that are too large, or that the real one lacks, and can choose the wrong order."], "values": {"filled_shells": {"Yb 5d": {"electrons_per_atom": 2.4, "centre_eV": -2.24, "lower_mark_eV": -5.0, "upper_mark_eV": -0.3}, "Yb 4f": {"electrons_per_atom": 13.5, "centre_eV": -0.99, "lower_mark_eV": -1.4, "upper_mark_eV": -0.4}, "Fe 3d": {"electrons_per_atom": 6.7, "centre_eV": -2.38, "lower_mark_eV": -4.2, "upper_mark_eV": -0.7}}, "states_at_the_fermi_level_per_eV_per_atom": 1.24, "mean_states_per_eV_per_atom_in_ranges_from_the_fermi_level": {"−1.5 to 0 eV": 2.99, "−0.3 to 0 eV": 1.09, "0 to 0.3 eV": 0.83, "0 to 1.5 eV": 0.8}, "shares_at_the_fermi_level_percent": {"Yb 4f": 47, "Fe 3d": 35, "Yb 5d": 9, "the rest": 9}, "states_at_the_fermi_level_per_eV_per_atom_of_its_element": {"Yb 5d": 0.55, "Yb 4f": 2.81, "Fe 3d": 0.55}}, "structure": {"cell": {"a": 12.016}, "sites": [["Yb", "24e", 0.2909, 0, 0], ["Fe", "4a", 0, 0, 0], ["Fe", "24d", 0, 0.25, 0.25], ["Fe", "32f", 0.1216, 0.1216, 0.1216], ["Fe", "32f", 0.3241, 0.3241, 0.3241]], "relaxed_in": "r²SCAN", "starting_structure": "a measured one from the Crystallography Open Database"}, "ground_state": {"method": "r²SCAN", "program": "our DFT code", "energy_above_hull_meV_per_atom": 68, "magnetic_order": "ferromagnetic"}, "notes_on_the_results": {"notes": ["Within 1.5 eV of the Fermi level the density of states, per eV and atom and averaged over about 0.1 eV, is highest (9.21) at −1.10 eV. It stays above half of that from −1.23 to −0.98 eV. Within 1.5 eV of the Fermi level it is lowest (0.38) at +0.30 eV."]}, "run_times": {"this_property": ["Our DFT code, r²SCAN single point with density of states (29 atoms, 5×5×5 k-mesh, 10×10×10 k-mesh for the density of states, spin-polarised): 5.2 min on 16 vCPUs (Intel Xeon)."]}}